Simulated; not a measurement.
{"formula": "C44H32O2P2", "space_group": "C2", "property": "orbital make-up of the electronic states", "method": {"name": "r²SCAN+rVV10, with Löwdin's projections of the states", "program": "our DFT code", "known_error": "In our tests on 61 crystals, our DFT code and VASP agreed within 0.05 eV on a centre and 1 point on a share nine times in ten, but another choice of orbitals often changes a share by 10 to 60% of itself, and typically moves a centre by 0.1 eV, or by 0.3 for an early metal's d and 0.7 for a metal's p."}, "notes": ["Our DFT code projects the states on free atoms' orbitals, made orthogonal by Löwdin's method, and our own script averages over energy, so counts and shares are approximate.", "A shell's centre is the mean energy of the middle 80% of its filled states, over all its element's atoms, and its marks are the means around their 10% and 90% points. Its count includes its share of the bonds, so a formally empty shell has one too.", "What a shell has below the lowest energy that is counted, as in the 2s bands of N, O and F, is left out, so its count can be short.", "Energies are from the valence-band top, and states are counted down to −12 eV. A shell may have gaps between its marks, so its centre is a mean and needn't be a level. Weight in a distant band can pull a mark far out, and the centre too.", "The shares of the highest filled and the lowest empty state are means over any states that are degenerate with them. Those within 0.3 eV can differ, since a flatter band nearby can outweigh that state.", "The rest of the states lies in shells that aren't named, such as most elements' outer s, or in no orbital, as between the atoms.", "The remaining notes are on the crystal's structure and ground state.", "In a crystal of molecules, the gap in r²SCAN+rVV10 was typically 35 to 45% narrower than by G₀W₀ in our tests."], "structure": {"cell": {"a": 17.994, "b": 9.967, "c": 12.124, "beta": 131.14}, "sites": [["C", "4c", 0.0121, 0, 0.1727], ["C", "4c", 0.022, 0.367, 0.1512], ["C", "4c", 0.023, 0.795, 0.2883], ["C", "4c", 0.035, 0.4607, 0.0811], ["C", "4c", 0.0448, 0.8449, 0.7023], ["C", "4c", 0.0528, 0.8734, 0.2282], ["C", "4c", 0.0582, 0.0491, 0.8218], ["C", "4c", 0.0847, 0.9722, 0.7559], ["C", "4c", 0.0883, 0.3564, 0.3049], ["C", "4c", 0.1191, 0.545, 0.1657], ["C", "4c", 0.1319, 0.5616, 0.621], ["C", "4c", 0.1375, 0.6409, 0.1001], ["C", "4c", 0.1367, 0.5157, 0.734], ["C", "4c", 0.1706, 0.4365, 0.3883], ["C", "4c", 0.189, 0.5311, 0.3217], ["C", "4c", 0.2011, 0.6539, 0.6511], ["C", "4c", 0.2089, 0.2027, 0.6622], ["C", "4c", 0.211, 0.5601, 0.8765], ["C", "4c", 0.2187, 0.1519, 0.0925], ["C", "4c", 0.2211, 0.7187, 0.1843], ["C", "4c", 0.2253, 0.2, 0.2068], ["C", "4c", 0.2248, 0.1109, 0.595], ["H", "4c", 0.0345, 0.0602, 0.1243], ["H", "4c", 0.0527, 0.6947, 0.3273], ["H", "4c", 0.067, 0.7851, 0.6537], ["H", "4c", 0.0751, 0.2813, 0.355], ["H", "4c", 0.0745, 0.526, 0.5099], ["H", "4c", 0.0842, 0.6535, 0.9821], ["H", "4c", 0.0839, 0.4428, 0.7127], ["H", "4c", 0.1064, 0.8351, 0.2222], ["H", "4c", 0.137, 0.0112, 0.7473], ["H", "4c", 0.1425, 0.2635, 0.5984], ["H", "4c", 0.172, 0.2719, 0.1849], ["H", "4c", 0.1713, 0.0965, 0.4771], ["H", "4c", 0.1983, 0.6912, 0.5645], ["H", "4c", 0.2236, 0.4262, 0.5066], ["H", "4c", 0.2146, 0.5213, 0.9637], ["H", "4c", 0.2337, 0.793, 0.1329], ["P", "4c", 0.1208, 0.2092, 0.9039], ["O", "4c", 0.053, 0.2778, 0.9369]], "relaxed_in": "r²SCAN+rVV10", "starting_structure": "a measured one from the Crystallography Open Database"}, "values": {"filled_shells": {"C 2p": {"electrons_per_atom": 2.9, "centre_eV": -4.83, "lower_mark_eV": -9.6, "upper_mark_eV": -1.2}, "H 1s": {"electrons_per_atom": 0.7, "centre_eV": -5.94, "lower_mark_eV": -9.9, "upper_mark_eV": -3.2}, "P 3p": {"electrons_per_atom": 2.4, "centre_eV": -3.4, "lower_mark_eV": -8.3, "upper_mark_eV": -0.2}, "O 2p": {"electrons_per_atom": 4.4, "centre_eV": -5.05, "lower_mark_eV": -9.2, "upper_mark_eV": -1.6}}, "shares_within_0.3_eV_of_the_valence_band_top_percent": {"C 2p": 66, "P 3p": 15, "O 2p": 11, "H 1s": 1, "the rest": 7}, "shares_within_0.3_eV_of_the_conduction_band_bottom_percent": {"C 2p": 92, "P 3p": 1, "O 2p": 1, "H 1s": 1, "the rest": 6}, "shares_of_the_highest_filled_state_percent": {"C 2p": 66, "P 3p": 17, "O 2p": 10, "H 1s": 1, "the rest": 7}, "shares_of_the_lowest_empty_state_percent": {"C 2p": 92, "P 3p": 1, "the rest": 6}}, "ground_state": {"method": "r²SCAN+rVV10", "program": "our DFT code", "energy_above_hull_meV_per_atom": 193, "magnetic_order": "none"}, "run_times": {"this_property": ["Our DFT code, r²SCAN+rVV10 single point with density of states (80 atoms, 3×3×3 k-mesh, 7×7×7 k-mesh for the density of states): 11 min on 16 vCPUs (Intel Xeon)."]}}